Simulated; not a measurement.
{"formula": "C17H38N4O3", "space_group": "P1", "property": "band gap under pressure", "method": {"name": "r²SCAN+rVV10, from cells of slightly less and more volume with the shape and atoms relaxed, at 0 K", "program": "dft", "known_error": "In our tests of r²SCAN on nine mostly stiff crystals without moments, the gap's dE/d ln V was on average 1.0 eV from the measured one and its dE/dP 7 meV per GPa, though a soft crystal's error per GPa can be many times that."}, "notes": ["Its molecules, chains or layers are only weakly bound to one another, so the modulus, and any slope per GPa, is rough.", "The remaining notes are on the crystal's structure and ground state.", "In a crystal of molecules, the gap in r²SCAN+rVV10 was typically 35 to 45% narrower than by G₀W₀ in our tests."], "caution": "The crystal's structure or ground state is in some doubt; see the notes after the results.", "structure": {"cell": {"a": 7.626, "b": 9.078, "c": 9.033, "alpha": 117.91, "beta": 106.77, "gamma": 102.17}, "sites": [["C", "1a", 0, 0, 0], ["C", "1a", 0.0727, 0.7189, 0.1942], ["C", "1a", 0.1115, 0.8435, 0.3964], ["C", "1a", 0.1206, 0.9393, 0.1083], ["C", "1a", 0.3146, 0.731, 0.761], ["C", "1a", 0.4762, 0.5224, 0.3589], ["C", "1a", 0.5665, 0.3319, 0.7459], ["C", "1a", 0.5861, 0.6604, 0.3316], ["C", "1a", 0.5298, 0.8145, 0.9056], ["C", "1a", 0.6652, 0.1828, 0.4902], ["C", "1a", 0.7391, 0.3393, 0.6931], ["C", "1a", 0.659, -0.0116, 0.9359], ["C", "1a", 0.8099, 0.7019, 0.4034], ["C", "1a", 0.8481, 0.2929, 0.3559], ["C", "1a", 0.9701, 0.0319, 0.5715], ["C", "1a", 0.9988, 0.183, 0.5379], ["C", "1a", 0.9525, 0.2484, 0.2299], ["H", "1a", 0.0759, 0.3164, 0.6738], ["H", "1a", 0.1063, 0.0751, 0.6943], ["H", "1a", 0.0988, 0.1761, 0.4718], ["H", "1a", 0.1831, 0.7979, 0.4817], ["H", "1a", 0.1093, 0.2819, 0.3116], ["H", "1a", 0.1008, 0.1084, 0.0021], ["H", "1a", 0.2115, 0.712, 0.1863], ["H", "1a", 0.2181, 0.9804, 0.4557], ["H", "1a", 0.205, 1.0534, 0.2574], ["H", "1a", 0.2312, 0.9039, 0.061], ["H", "1a", 0.2212, 0.6254, 0.7652], ["H", "1a", 0.3222, 0.5102, 0.3238], ["H", "1a", 0.2524, 0.8339, 0.7869], ["H", "1a", 0.3046, 0.6693, 0.6204], ["H", "1a", 0.4482, 0.3442, 0.6551], ["H", "1a", 0.4696, 0.3884, 0.2628], ["H", "1a", 0.5025, 0.2038, 0.7322], ["H", "1a", 0.55, 0.5587, 0.5017], ["H", "1a", 0.5172, 0.6859, 0.1191], ["H", "1a", 0.5686, 0.7881, 0.4104], ["H", "1a", 0.6151, 0.4431, 0.8906], ["H", "1a", 0.5463, 0.1956, 0.4009], ["H", "1a", 0.595, 0.054, 0.4736], ["H", "1a", 0.5963, 0.7147, 0.8592], ["H", "1a", 0.6583, 0.9588, 0.1885], ["H", "1a", 0.5954, 0.0891, -0.0146], ["H", "1a", 0.6521, -0.0389, 0.8014], ["H", "1a", 0.7009, 0.2831, 0.2803], ["H", "1a", 0.8227, 0.5794, 0.3066], ["H", "1a", 0.8543, 0.3245, 0.7857], ["H", "1a", 0.8699, 0.7231, 0.542], ["H", "1a", 0.8477, 0.0172, 0.6103], ["H", "1a", 0.8798, 0.607, 0.8482], ["H", "1a", 0.874, 0.8127, 0.1145], ["H", "1a", 0.97, 0.5795, 0.1336], ["H", "1a", 0.9113, 0.8834, 0.8537], ["H", "1a", 0.9337, 0.4355, 0.4757], ["H", "1a", 0.9566, 0.3418, 0.1833], ["O", "1a", 0.4937, 0.5865, 0.1376], ["O", "1a", 0.5301, 0.8549, 0.0787], ["O", "1a", 0.8242, 0.5054, 0.7125], ["N", "1a", 0.8123, 0.168, 0.4147], ["N", "1a", 0.9267, 0.8553, 0.408], ["N", "1a", 0.8634, 0.0586, 0.0744], ["N", "1a", 0.9819, 0.7788, 0.0787]], "relaxed_in": "r²SCAN+rVV10", "starting_structure": "a measured one from the Crystallography Open Database"}, "values": {"gap_slope_with_pressure_meV_per_GPa": 480, "gap_slope_with_log_volume_eV": -3.59, "least_direct_gap_slope_with_log_volume_eV": -2.29, "hydrostatic_bulk_modulus_GPa": 7.5}, "ground_state": {"method": "r²SCAN+rVV10", "program": "dft", "energy_above_hull_meV_per_atom": 134, "band_gap_eV": 4.68, "magnetic_order": "none"}, "notes_on_the_results": {"notes": ["With 2% less and more volume (steps of 0.02 in ln V), and the shape and atoms relaxed, the pressure changes by +0.17 and −0.13 GPa, which is a bulk modulus of 7.5 GPa. Each 1% of volume changes a by 0.24%, b by 0.20% and c by 0.61%, and the angles too.", "The r²SCAN+rVV10 gap changes by +74 meV when squeezed and by −70 meV when stretched, so dE/d ln V is −3.59 eV and dE/dP is 480.4 meV per GPa.", "The least direct gap changes by +47 meV when squeezed and by −45 meV when stretched, so its dE/d ln V is −2.29 eV and its dE/dP is 307.3 meV per GPa.", "The remaining notes are on the crystal's structure and ground state.", "The crystal's relaxation moved far from the starting structure.", "Its volume ends 6% smaller than in the measured structure from which it began. The calculation leaves out thermal and zero-point expansion."]}, "run_times": {"this_property": ["r²SCAN+rVV10 relaxation in a fixed cell, 11 runs (62 atoms, 80 k-points): from 54 s (1 step) to 3.9 min (8 steps) on 16 vCPUs, summing to 29 min.", "r²SCAN+rVV10 single point with band energies, 3 runs (62 atoms, 3×3×3 k-mesh, bands at 53 k-points): 37 to 51 s each on 16 vCPUs (Intel Xeon), summing to 2.2 min.", "Together these used 8.4 vCPU-hours."]}}